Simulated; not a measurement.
{"formula": "NdAlO3", "space_group": "R-3c", "property": "relaxed structure and ground state", "method": {"name": "BLYP", "program": "our DFT code", "in_general": "The crystal is relaxed with density functional theory in our DFT code, a plane-wave PAW code, using BLYP, a GGA functional, with spin. DFT starts from a learned potential's guess (PET-MAD or PET-OMat) where that lies near the starting structure, and from the starting structure too where the guess goes far. A few collinear magnetic orders are tried wherever a moment survives, and the relaxation keeps the starting symmetry unless such an order lowers it. All this is at 0 K, for perfectly ordered crystals, without zero-point energy, spin–orbit coupling, a Hubbard U or long-range dispersion forces.", "caveats": ["Holding 4f in the core can leave false steps in formation energy against La and Lu, which keep it in the valence. We haven't measured them in BLYP. A frozen 4f shell overstates the lanthanides' contraction. In our r²SCAN tests against measured cells, insulators' volumes were typically 2% too large with Pr or Nd and 1 to 2% too small with Dy to Tm, against 0.5% too large with Y, La or Lu.", "Our PAW files hold the 4f electrons of Nd in the core, as those of a trivalent ion, so its 4f moments and levels are left out unless a method treats that shell by name."]}, "notes": ["Nd is calculated as trivalent, with its 4f electrons held in the core, so their moment and levels are left out. Its PAW file is pslibrary's, regenerated by Quantum ESPRESSO 7.5's atomic code with an added f projector that was set by agreement with VASP.", "Holding 4f in the core can leave false steps in formation energy against La and Lu, which keep it in the valence. We haven't measured them in BLYP. A frozen 4f shell overstates the lanthanides' contraction. In our r²SCAN tests against measured cells, insulators' volumes were typically 2% too large with Pr or Nd and 1 to 2% too small with Dy to Tm, against 0.5% too large with Y, La or Lu."], "values": {"volume_Å3_per_atom": 11.2, "density_g_per_cm3": 6.5, "formation_energy_eV_per_atom": -3.35, "band_gap_eV": 4.45, "least_direct_gap_eV": 4.48, "magnetic_order_without_4f_moments": "none"}, "structure": {"cell": {"a": 5.435, "c": 13.136}, "sites": [["Nd", "6a", 0, 0, 0.25], ["Al", "6b", 0, 0, 0], ["O", "18e", 0.4453, 0, 0.25]], "relaxed_in": "BLYP", "starting_structure": "a calculated one from the Materials Project", "before_relaxation": {"space_group": "R-3c", "cell": {"a": 5.331, "c": 12.89}, "sites": [["Nd", "6a", 0, 0, 0.25], ["Al", "6b", 0, 0, 0], ["O", "18e", 0.4509, 0, 0.25]]}}, "notes_on_the_results": {"notes": ["Relaxed NdAlO₃: space group R-3c, 10 atoms in the primitive cell, 11.20 Å³ per atom, 6.50 g/cm³", "Neighbours: Nd has 12 O (3 at 2.42, 6 at 2.71 and 3 at 3.01 Å) [distorted NdO₁₂ cuboctahedron]. Al has 6 O at 1.94 Å [AlO₆ octahedron]. O has 2 Al at 1.94 Å (162° apart) and 4 Nd (1 at 2.42, 2 at 2.71 and 1 at 3.01 Å). The shortest Nd–Al distance is 3.28 Å, Nd–Nd 3.83 Å and Al–Al 3.83 Å.", "Formation energy: −3.350 eV per atom, from double hcp Nd (space group P6_3/mmc), fcc Al (space group Fm-3m) and O₂ molecules.", "Magnetism: no moments survive from a start with parallel spins. Nd's 4f moment is left out, since its 4f electrons are held in the core.", "Band gap (BLYP): 4.45 eV, indirect, from the zone-boundary point k = (0, 0.5, 1) to Γ. The least direct gap is 4.48 eV, at Γ. Here k is in the reciprocal axes of the conventional cell."]}, "run_times": {"this_calculation": ["Our DFT code, BLYP single point, 2 runs (10 atoms): 2 s (7×7×7 k-mesh) and 3 s (108 k-points, spin-polarised) on 4 vCPUs (AMD EPYC).", "Our DFT code, BLYP relaxation (10 atoms, 108 k-points, 7 steps): 6 s on 4 vCPUs (AMD EPYC).", "Our DFT code, BLYP single point with band energies, 2 runs (10 atoms, 108 k-points): 1 s (bands at 8 k-points) and 3 s (bands at 66 k-points) on 4 vCPUs (AMD EPYC).", "Together these used 60 vCPU-seconds."]}}